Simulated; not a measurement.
{"formula": "Cs2PdBrCl3", "space_group": "Amm2", "property": "relaxed structure and formation energy", "method": {"name": "r²SCAN+rVV10", "program": "dft"}, "notes": ["A learned potential took the relaxation's first steps, and DFT finished it. No distortion of lower symmetry was looked for, except any that an order of spins or orbitals brings, so the crystal may be unstable against one.", "The hull is built from a list of measured and predicted phases of these elements, in the same method. Most of those were relaxed by a learned potential and then loosely by DFT, which in a few left the potential's cell as it was.", "In our tests the cohesive energies of 22 transition metals missed by 0.4 eV per atom on average, and a compound carries its elements' errors in proportion.", "A label such as Cl1 counts that element's sites, in the structure's order.", "The formation energy is relative to bcc Cs, fcc Pd (ferromagnetic in r²SCAN+rVV10, unlike the real metal; the moments lower that metal by about 10 meV per Pd atom), solid Br₂ and Cl₂ molecules.", "Our list of phases has no other structure of this formula, so none was compared.", "In our tests on compounds of Rh, Ir, Pd, Pt or Au with oxygen or a halogen, the gap in r²SCAN+rVV10 was typically 30 to 50% narrower than HSE06's, which may itself be too wide."], "structure": {"cell": {"a": 4.653, "b": 10.814, "c": 10.285}, "sites": [["Cs", "4d", 0, 0.2401, 0], ["Pd", "2b", 0.5, 0, 0.2523], ["Br", "2b", 0.5, 0, 0.4901], ["Cl", "2b", 0.5, 0, 0.0252], ["Cl", "4e", 0.5, 0.2145, 0.2516]], "relaxed_in": "r²SCAN+rVV10", "before_relaxation": {"source": "a calculated one from the Open Quantum Materials Database", "space_group": "Amm2", "cell": {"a": 4.772, "b": 10.879, "c": 10.393}, "sites": [["Cs", "4d", 0, 0.2401, 0], ["Pd", "2b", 0.5, 0, 0.2522], ["Br", "2b", 0.5, 0, 0.4888], ["Cl", "2b", 0.5, 0, 0.0262], ["Cl", "4e", 0.5, 0.215, 0.2517]]}}, "values": {"formation_energy_eV_per_atom": -1.608, "energy_above_hull_meV_per_atom": 12, "cohesive_energy_eV_per_atom": 3.24, "band_gap_eV": 1.82, "gap_is_direct": true, "least_direct_gap_eV": 1.82, "density_g_per_cm3": 3.58, "volume_Å3_per_atom": 36.97, "magnetic_order": "none", "dimensions_of_bonding": 3, "is_polar": true, "nearest_neighbours_Å": {"Pd–Cl": 2.32, "Pd–Br": 2.45, "Cs–Cl": 3.49}, "neighbours": {"Cs": "6 Cl (4 at 3.49 and 2 at 3.50 Å) and 2 Br at 3.65 Å [distorted CsCl₆Br₂ cube]", "Pd": "3 Cl (2 at 2.32 and 1 at 2.34 Å) and 1 Br at 2.45 Å [PdCl₃Br square]", "Br": "1 Pd at 2.45 Å and 4 Cs at 3.65 Å", "Cl1": "1 Pd at 2.34 Å and 4 Cs at 3.50 Å", "Cl2": "1 Pd at 2.32 Å and 4 Cs at 3.49 Å"}, "lowest_mixture_of_other_formulas": [{"formula": "CsPdCl3", "space_group": "Pm-3m", "share_of_atoms": 0.476, "formation_energy_eV_per_atom": -1.44, "structure_is_from": "the Materials Project"}, {"formula": "CsCl", "space_group": "Pm-3m", "share_of_atoms": 0.286, "formation_energy_eV_per_atom": -2.341, "structure_is_from": "the Materials Project"}, {"formula": "CsPdBr3", "space_group": "Pm-3m", "share_of_atoms": 0.238, "formation_energy_eV_per_atom": -1.116, "structure_is_from": "the Materials Project"}], "energy_above_that_mixture_meV_per_atom": 12}, "notes_on_the_results": {"notes": ["The relaxed crystal is itself among the listed phases, one from OQMD.", "No moments survive from a start with parallel spins.", "The band gap is direct, at the zone-boundary point k = (0, 1, 0). Here k is in the reciprocal axes of the conventional cell."], "on_the_method": {"known_error": "On compounds with a large volume per atom in our tests, it missed measured formation enthalpies by 0.06 eV per atom and volumes by 1.7% on average. Its competing phases and elements may have used any of our builds. Put on one zero, their energies agreed within 0.13 meV per atom in nine of ten, but about one magnetic run in fifty ended in another state."}}, "run_times": {"relaxation_and_ground_state": ["The learned potential PET-MAD, first guess at the structure, which DFT may not use (7 atoms): 16 s on 4 vCPUs (AMD EPYC).", "r²SCAN+rVV10 single point (7 atoms, 45 k-points, spin-polarised): 18 s on 4 vCPUs (Intel Xeon).", "r²SCAN+rVV10 relaxation (7 atoms, 45 k-points, 6 steps): 36 s on 4 vCPUs (Intel Xeon).", "r²SCAN+rVV10 relaxation (7 atoms, 144 k-points, 2 steps): 6 s on 16 vCPUs (AMD EPYC).", "r²SCAN+rVV10 single point with band energies, 2 runs (7 atoms, 45 k-points): 15 s (bands at 4 k-points) and 31 s (bands at 46 k-points) on 4 vCPUs (Intel Xeon).", "Together these used 9.3 vCPU-minutes."]}}